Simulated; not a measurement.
{"formula": "Ag2Mo2O7", "space_group": "P-1", "property": "point defect", "of": {"defect": "C on O's site", "site": ["O", "2i", 0.1388, 0.7502, 0.8383]}, "method": {"name": "r²SCAN supercell at one k-point, searched from several starting structures in PBEsol, relaxed in VASP, given its energies by single points in our DFT code, corrected for its size, and set against HSE06's band edges", "program": "VASP 6.6.1 for the supercells' structures, with our DFT code for their energies, our DFT code for the band edges and the permittivity, and pydefect 0.10.1 for the correction", "known_error": "Twenty-four acceptors' levels were 0.26 eV from measured ones on average, and mostly too deep; formation energies were 0.5 eV off for Schottky and Frenkel pairs, nearly all in halides, and a like calculation of neutral oxygen vacancies was 0.8 eV off. All those tests but the oxygen vacancies' had VASP's energies for the supercells, and not our DFT code's. The cells weren't relaxed again in our DFT code, which would usually change the energies only slightly. A capture's relaxation and emission peak are more sensitive to that."}, "notes": ["The remaining notes are on the crystal's structure and ground state.", "r²SCAN puts Cu's and Ag's filled d levels too high, so such a compound's gap is typically 0.8 to 1.5 eV too narrow, and can close."], "caution": "Some of these results are doubtful; see the notes after them.", "structure": {"cell": {"a": 6.07, "b": 7.523, "c": 7.672, "alpha": 111.51, "beta": 92.5, "gamma": 113.14}, "sites": [["Ag", "2i", 0.2061, 0.2135, 0.2255], ["Ag", "2i", 0.2266, 0.7286, 0.5428], ["Mo", "2i", 0.2408, 0.7295, 0.0433], ["Mo", "2i", 0.3293, 0.3247, 0.7472], ["O", "2i", 0.075, 0.3789, 0.8928], ["O", "2i", 0.1388, 0.7502, 0.8383], ["O", "2i", 0.1669, 0.0537, 0.6667], ["O", "2i", 0.2501, 0.3902, 0.5647], ["O", "2i", 0.3571, 0.6409, 0.2682], ["O", "2i", 0.374, 0.9904, 0.2174], ["O", "2i", 0.4955, 0.3347, 0.0329]], "relaxed_in": "r²SCAN", "starting_structure": "a measured one from the Crystallography Open Database"}, "values": {"host_band_gap_eV": 3.08, "stable_charges": null, "transition_levels": [{"charges": "+4/+3", "above_valence_band_eV": 1.54, "below_conduction_band_eV": 1.54}, {"charges": "+3/+1", "above_valence_band_eV": 1.57, "below_conduction_band_eV": 1.52}, {"charges": "+1/0", "above_valence_band_eV": null, "below_conduction_band_eV": null}, {"charges": "0/-1", "above_valence_band_eV": null, "below_conduction_band_eV": null}, {"charges": "-1/-2", "above_valence_band_eV": 2.18, "below_conduction_band_eV": 0.91}], "formation_energy_with_fermi_level_at_valence_band_top_eV": {"+4": 1.58, "+3": 3.13, "+2": 4.77, "+1": 6.26, "0": null, "-1": 9.89, "-2": 12.06}, "formation_energy_with_fermi_level_in_mid_gap_eV": null, "growth_for_these_energies": {"chemical_potentials_from_elements_at_0_K_eV": {"C": -2.61, "O": -0.83}, "in_equilibrium_with": ["elemental Ag", "solid Ag₄Mo₅O₁₇ (structure by analogy)", "solid Ag₂CO₃ from the Materials Project"]}, "unpaired_electrons": {"+4": 0, "+3": 1, "+1": 1, "0": 0, "-1": 1, "-2": 0}, "capture_of_a_carrier": {"charge_before": 3, "captures": "hole", "zero_phonon_line_eV": 1.55, "relaxation_energy_eV": 0.69, "mean_phonon_energy_meV": 51, "huang_rhys_factor": null, "classical_barrier_to_nonradiative_capture_eV": 0.26, "emission_peak_if_radiative_eV": 0.85, "emission_width_at_300_K_eV": 0.51}}, "ground_state": {"method": "r²SCAN", "program": "our DFT code", "energy_above_hull_meV_per_atom": 0, "magnetic_order": "none"}, "notes_on_the_results": {"notes": ["Charges from +4 to −2 were calculated, in a supercell of 88 atoms whose images lie 10.0 Å apart. There, at one mean-value k-point, away from Γ, VASP relaxed 26 defect structures with PBEsol, and then, with r²SCAN, the best at each charge that the defect held. A relaxation stops, often at its first step in the second functional, once it is predicted to gain under 4 meV more in the first or 8 meV in the second, and that gain is counted. One that runs out of steps may have up to 50 meV left. The size correction (after Kumagai and Oba) uses a static permittivity of 10 to 24 by axis. Of three sites it is on the one that is lowest at a charge of −2, by 0.87 and 0.92 eV in PBEsol. Its other charges were started only there, and on another site its levels may differ. Of the seven sites that O has, only three were calculated.", "Aligned by the mean electrostatic potential, HSE06's valence-band top lies 0.75 eV below r²SCAN's, and its conduction-band bottom 0.34 eV above r²SCAN's, whose gap is 2.00 eV with the supercell's settings. Unless it is said below, a deep level stays put while those edges move, so its depth changes by that edge's shift.", "The formation energies and levels are from single points in our DFT code with r²SCAN, at the same k-point, on the structures that VASP relaxed: the perfect cell's and the defect's at charges of +4, +3, +2, +1, 0, −1 and −2. The elements' energies are our DFT code's too, as the chemical potentials are. The structures, the spins, the orbitals that decide which states count and the relaxation that follows a capture are VASP's. So are r²SCAN's own gap and band edges above, and the energy by which the perfect crystal traps a carrier, which therefore compares only roughly with the energies here.", "The level (+3/+1) takes more than one electron at once, but there the charge +2 lies 0.08 eV higher, so near that a negative U isn't shown.", "At a charge of −2, it has 1 Mo at 1.78 Å and 2 Ag at 2.11 Å, where O had 1 Mo at 1.75 Å and 1 Ag at 2.27 Å, and lies 0.4 Å off the site, and one Ag atom has moved 0.8 Å towards the defect's site. At a charge of −1, with one unpaired electron and 64% of the atoms' spin on one C, one O and one Mo, it has 1 Mo at 1.86 Å and 2 Ag at 2.10 Å, where O had 1 Mo at 1.75 Å and 1 Ag at 2.27 Å, and lies 0.4 Å off the site, and one Ag atom has moved 0.9 Å towards the defect's site. At a charge of +1, with one unpaired electron and 55% of the atoms' spin on one Mo, it has 1 O at 1.31 Å and 1 Mo at 1.95 Å, where O had 1 Mo at 1.75 Å, and lies 0.7 Å off the site, and one O atom has moved 1.0 Å towards the defect's site. At a charge of +3, with one unpaired electron and 46% of the atoms' spin on one Mo, it has 1 O at 1.21 Å, where O had 1 Mo at 1.75 Å (of which 1 Mo is now 3.15 Å away), and lies 1.6 Å off the site, and one Ag atom has moved 1.3 Å towards the defect's site. At a charge of +4, it has 1 O at 1.18 Å, where O had 1 Mo at 1.75 Å (of which 1 Mo is now 3.20 Å away), and lies 1.6 Å off the site, and one Ag atom has moved 0.8 Å towards the defect's site.", "By these energies the crystal can't form from O₂ at 1000 K and 1 bar (−1.10 eV for O), so the growth that needs the least of that gas is taken, whether or not it is the best.", "At a charge of +3 the defect can capture a hole from the valence-band top, which frees 1.55 eV. The atoms then move, and give 0.69 eV to phonons, so the emission peaks at 0.85 eV. Of that relaxation, 0.20 eV is the correction for the cell's size, mostly for the ions' polarisation beyond it. The motion and its forces are only those within the cell. By the forces that set off that motion, the phonons' mean energy is 51 meV, and so the Huang–Rhys factor is 14. That makes the band 0.44 eV wide at half its height in the cold, and 0.51 eV at 300 K. The two states' parabolas cross 0.26 eV up, which is the classical barrier to capture without light. Any error in HSE06's gap passes into these energies. Stiff modes rule the phonons' mean energy, and far softer ones may rule the atoms' motion, so that Huang–Rhys factor can't be trusted. The hole is taken from its band's edge, though by this method it first traps itself in this crystal, by 0.35 eV, which would lower the zero-phonon line by as much. In our tests in GaN, this method's emission peaks were 0.15 to 0.9 eV too low.", "The closed shell at a charge of 0 came out unstable beside a stable open one, from whose structure it wasn't started. So a lower form or spin of it may have been missed, and its energy and levels aren't settled. That charge may be the lowest in mid-gap, so the energy there isn't settled.", "These numbers aren't settled, and are only for information. The charges that came out stable are +4, +3, +1, −1 and −2. With the Fermi level at the valence-band top, the formation energy came out at 8.22 eV at a charge of 0. Counted from the valence-band top, the runs put the level (+1/−1) at 1.81 eV. In mid-gap the formation energy came out at 7.75 eV.", "The size correction reaches 1.5 eV, so the energy at a charge of +4 is less sure. Its structure at a charge of 0 isn't described here, and may differ by bonds that are broken or made. No charge more positive than +4 was calculated, though it may reach one, so a level may be missing, and the formation energy too high. Only the nearest neighbours are listed, so longer bonds may be left out. In such a compound of Mo, HSE06's gap may be too wide as well as too narrow, and the levels' depths err with it. The edges' error also passes into the formation energies of charged states, and of those with a shallow or localised carrier.", "Another form of this crystal is 2 meV per atom lower, so this one may be unstable to a distortion that this supercell can't hold."]}, "run_times": {"this_property": ["Our DFT code, r²SCAN single point (22 atoms, 36 k-points): 15 s on 4 vCPUs (AMD EPYC).", "Our DFT code, HSE06 single point with band energies (22 atoms, 36 k-points, bands at 2 k-points): 2.8 min on 16 vCPUs (AMD EPYC).", "Our DFT code, r²SCAN single point with band energies (22 atoms, 64 k-points, bands at 4 k-points): 10 s on 16 vCPUs (AMD EPYC).", "Our DFT code, r²SCAN DFPT Γ-point phonons, permittivity and Born charges with their ground state (22 atoms, 64 k-points, further k-points of its own for the field's response): 92 s on 16 vCPUs (AMD EPYC).", "pydefect, finite-size charge corrections, 33 runs: 2 to 6 s each on 4 vCPUs, summing to 93 s.", "Our DFT code, r²SCAN single point, 8 runs (88 atoms, 1 k-point): from 24 s to 2.8 min (spin-polarised, charged cell) on 4 vCPUs (Intel Xeon), summing to 8.9 min.", "Its runs, timed or not, include those on the perfect crystal, and any on an element, but not those behind its hull of competing phases."]}}